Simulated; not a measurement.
{"step": "AlH2(N(CH3)2)* → AlH(N(CH3)2)* + H*", "face": "RuAl(100)", "about": "Part of a network of reactions for the thermal atomic layer deposition of RuAl on itself. The slab was cut from the crystal at rev-vdW-DF2's lattice (a = 2.993 Å), and is 8.8 Å thick, with its lowest 57% of atoms held and Al outermost. In rev-vdW-DF2 it had the lowest surface energy of 8 endings of 5 low-index faces that aren't polar, each in its smallest cell, at chemical potentials midway between those of the film's equilibria with its two neighbouring solids. In rev-vdW-DF2's tests of this slab with Cl, CO and an adatom, a finer k-mesh than the energies' moved an energy of adsorption by up to 0.02 eV (0.9%), a wider cell (where the site was the same) by 0.02 eV (0.9%), and more held layers by 0.02 eV (1.2%), where the percentages are of those energies' mean size.", "method": "Plane-wave PAW DFT in our DFT code. rev-vdW-DF2 made the structures and vibrations, from starts that learned potentials proposed, and r²SCAN+rVV10, optB88-vdW and RPBE are single points on those structures. optB88-vdW is close kin to rev-vdW-DF2, so their agreement shows little, and RPBE has no dispersion, so it binds large fragments too weakly. A star marks what is adsorbed. Each fragment is alone in its cell on a clean face, where a film that grows is crowded and rough. Energies are electronic, with no zero-point energy unless they say so. The slab is Al48Ru36, with its lowest 48 atoms held, in a cell of 1.07 nm² by 25 Å, with a dipole correction. Its k-mesh is 2×2 shifted for structures and 3×3 for energies, which are extrapolated from a Gaussian smearing of 0.2 eV. Each energy had a search for lower electronic states. rev-vdW-DF2's also tested for a magnet, and the other methods have spin only where it found one. Wavenumbers are with the slab held still, so by the reduced mass the stretch of a bond to one of its atoms is too low, by up to about half where that atom is much the lighter. Reactants and products are each at their lowest found, and apart, from runs that aren't among those timed here. Free molecules and solids were relaxed in rev-vdW-DF2 too, in cells and meshes of their own, and each method has one cutoff for them and the slab. Atoms count as bonded within 1.22 times the sum of their covalent radii plus 0.1 Å, and hollows of different stacking aren't told apart.", "search": "The learned potential PET-MAD began 18 scans and 40 guesses with the bonds half made, and refined the lowest, which it also tried at 24 other places. Another learned potential climbed from 32 copies of the lowest tops. DFT tried 1 of the lowest paths, and a lower one may exist. Moves between sites and conformers are taken to be faster than the step. One calculator jumped between all these structures, which is the likely cause of any warning on its trajectory's energy.", "known_errors": ["Against 15 barriers of small molecules on Ru, Rh, Ir and NiAl, derived from measurements (three are those of functionals that match molecular beams, one of them RPBE), the mean absolute error was 0.41 eV (46% of the mean size) in rev-vdW-DF2, 0.50 (55%) in r²SCAN+rVV10, 0.35 (39%) in optB88-vdW and 0.16 (18%) in RPBE. On average rev-vdW-DF2 put the 7 from the gas 0.56 eV (77%) too low, the 5 splittings on the surface 0.29 eV (31%) too low and the 3 recombinations 0.28 eV (22%) too high. In rev-vdW-DF2, 29 differences between them of over 0.2 eV (0.87 on average) were 58% off, and 86% had the right sign. So rev-vdW-DF2 missed our pass mark (0.2 eV and 25%, with differences under 50% off and 85% right in sign). RPBE met it. Trends between faces are barely tested. No measured case had a halogen, a precursor or a large ligand, or was on Mo or a silicide.", "In all 26 whole reactions that were checked against tabulated enthalpies (of metal halides, carbonyls and RuO₄), all four methods put the way from the gaseous precursor to the film too far uphill, by a mean 1.6 to 1.9 eV a molecule (47% to 57% of the mean size). Their spread doesn't show this error, and how it's shared among the steps is unknown.", "A random 162 steps were searched again on PET-MAD alone, about three times as hard and from another seed. In rev-vdW-DF2 its top was over 0.1 eV lower (about 14% of a typical barrier) in 24, and that much higher in 11. Only 10 of the lower ones were converged saddles that lead to the products, and those were at most 0.5 eV lower.", "As a test of the program alone, VASP made r²SCAN+rVV10 single points on the same structures for 1099 steps of smaller fragments without spin. Its barriers differed from our DFT code's by a mean 0.004 eV (0.6% of their mean size), and by at most 0.03."], "outcome": "The top is a saddle that was converged on DFT's forces, with a negative curvature along its mode. DFT relaxations from its two sides gave the structures before and after it. Those could stop at 0.05 eV/Å, so either may be a shelf and no true minimum.", "top_above_the_reactants_eV": {"rev-vdW-DF2": 0.88, "r²SCAN+rVV10": 1.14, "optB88-vdW": 0.88, "RPBE": 0.84, "range": "0.30 eV, 32% of their mean size (0.26 eV without RPBE)"}, "top_above_the_free_molecule_eV": {"rev-vdW-DF2": -1.83, "r²SCAN+rVV10": -1.83, "optB88-vdW": -1.83, "RPBE": -0.97, "range": "0.86 eV, 53% of their mean size (0.00 eV without RPBE)", "signs": "agree"}, "reaction_energy_eV": {"rev-vdW-DF2": 0.51, "r²SCAN+rVV10": 0.8, "optB88-vdW": 0.49, "RPBE": 0.44, "range": "0.36 eV, 64% of their mean size (0.31 eV without RPBE)", "signs": "agree"}, "rates": {"about": "By transition-state theory, at kT/h over the highest in free energy of the top and the two sides, with no tunnelling, diffusion or count of equivalent paths. Where two fragments meet, a constant is per site, and is to be multiplied by both coverages. The adsorbate's atoms vibrate harmonically on a rigid slab, with imaginary modes and those under 50 cm⁻¹ raised to that, which understates the entropy of what is loosely bound.", "°C": [200, 300, 400], "forward": {"rev-vdW-DF2_zero_point_change_to_the_top_eV": -0.07, "rev-vdW-DF2_prefactor_over_the_top_at_300_°C_per_s": "9.3e+12", "log10_rate_constant_per_s": {"rev-vdW-DF2": [4.3, 5.9, 7.0], "r²SCAN+rVV10": [1.6, 3.6, 5.0], "optB88-vdW": [4.2, 5.8, 6.9], "RPBE": [4.7, 6.2, 7.2], "range": [3.1, 2.6, 2.2], "range_without_RPBE": [2.7, 2.3, 2.0]}}, "backward": {"rev-vdW-DF2_zero_point_change_to_the_top_eV": -0.06, "rev-vdW-DF2_prefactor_over_the_top_at_300_°C_per_s": "7.3e+12", "log10_rate_constant_per_s": {"rev-vdW-DF2": [9.4, 10.1, 10.5], "r²SCAN+rVV10": [9.8, 10.4, 10.8], "optB88-vdW": [9.2, 9.8, 10.3], "RPBE": [9.1, 9.8, 10.3], "range": [0.7, 0.6, 0.5], "range_without_RPBE": [0.6, 0.6, 0.5]}}, "from_the_gas": {"about": "Of an ideal gas that is trapped at every collision, and then either leaves or takes this step, on 15 sites a nm².", "collisions_per_site_and_s_at_10_Pa": [9400.0, 8600.0, 7900.0], "log10_chance_per_collision": {"rev-vdW-DF2": [0.0, 0.0, 0.0], "r²SCAN+rVV10": [0.0, 0.0, 0.0], "optB88-vdW": [0.0, 0.0, 0.0], "RPBE": [0.0, 0.0, 0.0], "range": [0.0, 0.0, 0.0], "range_without_RPBE": [0.0, 0.0, 0.0]}}}, "in_rev-vdW-DF2": {"apart": {"AlH2(N(CH3)2)*": "Al to 4 Al and 1 Ru; N to 1 Al; H to 1 Al", "AlH(N(CH3)2)*": "Al to 4 Al and 1 Ru; N to 1 Al; H to 1 Al", "H*": "H to 1 Al"}, "along_the_path": {"before": {"eV_against_the_top_on_the_structures_mesh": -0.74, "parting_Al1–H11_Å": 1.82, "bonded": "Al to 4 Al and 1 Ru; N to 1 Al; H to 1 Al (×2)"}, "top": {"eV_against_the_top_on_the_structures_mesh": 0.0, "parting_Al1–H11_Å": 3.67, "bonded": "Al to 4 Al and 1 Ru; N to 1 Al; H to 1 Al (×2)"}, "after": {"eV_against_the_top_on_the_structures_mesh": -0.35, "parting_Al1–H11_Å": 4.83, "bonded": "Al to 4 Al and 1 Ru; N to 1 Al; H to 1 Al (×2)"}}, "at_the_top": {"bonds_to_the_slab_Å": {"Al1–Al(s)": [2.63, 2.64, 2.81, 2.96], "Al1–Ru(s)": [2.82], "N6–Al(s)": [2.01], "H11–Al(s)": [1.77], "H12–Al(s)": [1.77]}, "own_bonds_Å": {"Al1–N6": 2.01, "C2–N6": 1.48, "N6–C7": 1.48, "Al1–H12": 1.75}, "bader_charge_e": -1.61, "bader_charges_e": {"Al1": 0.97, "C2": 0.3, "N6": -1.5, "C7": 0.29}, "work_function_eV": {"clean": 3.36, "with_it": 3.6}, "d_band_centre_of_the_bonded_atoms_when_clean_eV": -1.24, "largest_move_of_a_slab_atom_Å": 0.23, "wavenumbers_cm-1": "207i 93 115 145 170 206 222 235 260 293 333 432 487 610 684 895 1021 1072 1095 1132 1180 1197 1204 1268 1380 1408 1414 1433 1434 1448 2877 2883 2934 2937 2987 3011", "structure_Å": "Al1 0.00 0.00 1.76; C2 1.87 -1.93 2.91; H3 2.26 -2.97 2.93; H4 1.75 -1.59 3.95; H5 2.61 -1.30 2.42; N6 0.58 -1.88 2.20; C7 -0.40 -2.67 2.96; H8 -0.52 -2.27 3.99; H9 -1.38 -2.65 2.47; H10 -0.07 -3.72 3.04; H11 3.22 1.73 1.50; H12 -1.70 -0.41 1.85; Ru(s) 0.22 -0.13 -1.05; Al(s) -1.97 -0.57 0.11; Al(s) 0.63 -2.26 0.22; Al(s) 2.39 0.46 0.08; Al(s) -0.16 2.05 0.12; Al(s) 3.85 2.68 0.14"}}, "notes": ["No barrier was sought between the gas and its adsorbed state."], "run_times": ["a search for a fragment's poses with the learned potential PET-MAD (96 atoms): 619 s on 16 vCPUs (AMD EPYC).", "a search for a step's saddles with the learned potential PET-MAD (96 atoms): 1,708 s on 16 vCPUs (AMD EPYC).", "rev-vdW-DF2 search for a saddle and its ends in our DFT code, with the learned potential PET-MAD choosing the steps (96 atoms): 527 s on 16 vCPUs (AMD EPYC).", "rev-vdW-DF2 relaxation of a slab in our DFT code (84 atoms): 28 s on 16 vCPUs (AMD EPYC).", "rev-vdW-DF2 single point on a slab in our DFT code, with a search for lower electronic states, 3 runs (84 to 96 atoms): 19 to 338 s each on 16 vCPUs (AMD EPYC).", "r²SCAN+rVV10 single point on a slab in our DFT code, with a search for lower electronic states, 2 runs (84 to 96 atoms): 89 to 158 s each on 16 vCPUs (AMD EPYC).", "optB88-vdW single point on a slab in our DFT code, with a search for lower electronic states, 2 runs (84 to 96 atoms): 42 to 56 s each on 16 vCPUs (AMD EPYC).", "RPBE single point on a slab in our DFT code, with a search for lower electronic states, 2 runs (84 to 96 atoms): 21 to 41 s each on 16 vCPUs (AMD EPYC).", "searches for saddles and their ends with a learned potential, and not DFT (96 atoms): 22 s on one shared H100.", "rev-vdW-DF2 force constants of an adsorbate by finite differences in our DFT code, 2 runs (96 atoms): 512 to 552 s each on 16 vCPUs (AMD EPYC)."]}